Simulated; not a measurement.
{"property": "capture of carriers at a defect's level", "host": "quartz-type GeO₂", "formula": "GeO2", "space_group": "P3_121", "defect": "Mg on a site of Ge", "symbol": "Mg_Ge", "level": "(-1/-2)", "series": ["Capture at the levels of Mg_Ge in quartz-type GeO₂", "Capture at the (-1/-2) level of Mg_Ge in quartz-type GeO₂, alone and with a neighbouring defect", "Capture at the (-1/-2) level of defects on a site of Ge in quartz-type GeO₂", "Capture at the (-1/-2) level of Mg on a cation's site, in several hosts"], "method": "Every value is calculated by DFT, and not measured, in our plane-wave PAW DFT code. Each is under its method's name: the screened hybrid HSE06; DD-r²SCAN, which is r²SCAN with a share of 1/ε∞ = 0.339 of unscreened exact exchange; the middle-range hybrid HISS; or plain r²SCAN, whose gap is too narrow. The cell has 126 sites, on r²SCAN's lattice, with one mean-value k-point and smooth cutoffs centred on 510 eV (HSE06 and HISS) and 540 eV (DD-r²SCAN and r²SCAN). Each charge's start came from a search of many sites, shapes and spins in r²SCAN and HSE06, on an earlier build. HSE06 relaxed those starts. To find two states that a downhill path joins, one charge's structure is then given the other charge and relaxed. Each method relaxed both states at those spins, and followed each along the line through the minima, with closed shells kept unpolarised. Lower electronic states were searched for at both minima's structures, and not at the other points. The points take a looser SCF tolerance than the default, which moved a test's energy by under 0.2 meV. Where the carrier leaves its orbital on the defect, the difference of the two curves is extended as a straight line. Levels have Kumagai and Oba's correction (Phys. Rev. B 89, 195205), and count from that method's own band edges. The ions beyond the cell are added, as a second vibration that a point charge displaces, to the relaxation energies, Huang–Rhys factors, light, barriers and cross-sections. Cross-sections follow Alkauskas, Yan and Van de Walle (Phys. Rev. B 90, 075202), on each method's anharmonic curves. All take HSE06's electron–phonon coupling with the bands within 26 meV of the edge, uncorrected for the cell's charge, and a point charge's Sommerfeld factor at HSE06's harmonic mean mass. That analysis is by our own code. There is no spin–orbit coupling, dispersion term, vibrational entropy or narrowing of the gap by vibrations.", "lab_check": {"result": "This kind missed most of the marks that were set before it was compared with measurements. Only its levels passed. The figures are HSE06's, mostly for Si, Ge and GaN, and no gate oxide or silicon nitride was checked.", "levels": "Passed in HSE06 and DD-r²SCAN, and missed in the other two. 55 of 57 were found, and missed by 0.13 eV on average (10% of the gap), and by up to 0.67. DD-r²SCAN's missed by 0.13, HISS's by 0.18 and r²SCAN's by 0.28. Differences within a host missed by 0.14 eV, which is 90% of their mean size, though those over 0.2 eV had the right sign in 93% of pairs. The only three in oxides (Ga₂O₃ and ZnO) were all about 0.4 eV too shallow (34 to 71% of their depth). HSE06's gaps of GaN and AlN are 8% too narrow, and the other hybrids' 5 to 16% too wide. Oxides' gaps may be further off.", "relaxation_energies": "Missed. 20 were too large by 0.17 eV on average (53% of the measured mean), as an offset and not a factor, and the other hybrids' were larger still. In GaN about 0.07 eV of that comes from how the measured ones are defined. Changes within a host were good to 28%, and those over 0.1 eV had the right sign in 96% of pairs. Ten phonon energies were 37% too low, largely as they leave out the ions beyond the cell.", "light": "Missed. All 16 energies were too low, by 0.45 eV on average (17%; DD-r²SCAN's missed by 12% and HISS's by 11%) and by up to 1.3 in ZnO, though changes over 0.2 eV within a host all had the right sign. Ten widths in GaN were within 11% on average, but their order was unreliable.", "cross_sections": "Missed badly. 30 of 44 got a value. The 16 that release under three times their relaxation energy were off by a median factor of 10, and by up to 10⁵. The other 14 were off by a median factor of about 6,000, and by up to 10¹⁰ or more, nearly all too low, as were all 7 at attractive centres.", "barriers": "Missed. The cross-sections' own had a value for only 11, which missed by 0.02 eV on average, or as much as their size. Of the 16 classical barriers on the curves, 8 were under 0.1 eV, and the rest were 0.12 to 2.3 eV. So a high barrier or a small cross-section here doesn't show that the real capture is slow."}, "known_error": "A random sample, of 69 levels of 25 defects, was repeated in HSE06 in a cell about twice as large, at one k-point. In gaps over 2 eV the levels moved by 0.3% of the gap on average, the relaxation energies by 1.5% of their mean and the barriers by 5% of theirs. In narrower gaps those were 1.3%, 7% and 27%, the last mostly in a few cases. Cross-sections typically moved under twofold, but at worst by over 10⁵ (in Ge). By the later, fuller set of those repeats, about one in nine distances between the minima, and one in seven Huang–Rhys factors, moved by 10% or more. Searching 26 crossings in all coordinates changed their barriers by about 20% of their mean, and lowered 5 by over 0.1 eV. In a small cell, VASP's HSE06 repeated 172 sums of the two relaxation energies to 0.3% of their mean in the wider gaps, and to 0.5% in the narrower. In one more it ended in another electronic state, and was 55% higher. A barrier that rests on an extended curve is rough. Searching 61 defects again, with three times the random moves, found a lower state at 7 of their 183 stable charges (4%).", "definitions": "Q is the mass-weighted distance along the straight line from the higher charge's minimum (x = 0) to the lower's (x = 1). A charge's relaxation energy is its energy at the other's structure above its own minimum. Its phonon energy is from the cell's curvature along Q about that minimum, and its Huang–Rhys factor counts the phonons in its relaxation. A barrier on the curves is the least classical energy at which the two states meet, with the carrier at its band's edge. Tunnelling or a crossing off the line can make a real activation energy far lower, and a repulsive centre's field adds to it. Marcus's is (released − λ)²/4λ, for the mean relaxation energy λ, where the two are within twofold. A capture is inverted if it releases more than the final charge's relaxation energy. Light's energies are vertical ones, between the level and that band's edge. They're given where they lie in the gap and both charges keep the carrier on the defect, and don't show that it glows. A width is at half height, for a Gaussian. It takes one vibration along the line for all those in the cell, and so is narrower than they would give wherever soft and stiff ones both take part. A cross-section is for direct capture by many phonons alone, into one final structure, and is the coefficient over √(3kT/m), with the density-of-states mass. It leaves out capture through excited or hydrogen-like states, other vibrations, Auger capture and light, so a real one can be far larger. The carrier is taken to be in its band, though many oxides trap holes by themselves. A host's atom between the sites, with an empty site beside it, has sometimes just swung aside by about 1 Å, with its bonds whole. A small v is a vacancy.", "notes_with_values_in_HSE06_unless_they_name_another_method": ["Some of these results are doubtful; see the notes after them."], "band_gap_eV": {"HSE06": 5.58, "DD-r²SCAN": 7.82, "HISS": 6.91, "r²SCAN": 4.22}, "level_above_valence_band_eV": {"HSE06": 2.86, "DD-r²SCAN": 4.21, "HISS": 3.58, "r²SCAN": 2.13}, "distance_between_the_minima_u½Å": {"HSE06": 3.64, "DD-r²SCAN": 3.19, "HISS": 3.21, "r²SCAN": 3.09}, "longest_move_of_an_atom_Å": {"HSE06": 0.27, "DD-r²SCAN": 0.25, "HISS": 0.26, "r²SCAN": 0.21}, "part_of_each_relaxation_energy_from_ions_beyond_the_cell_eV": 0.29, "states": [{"charge": -1, "net_spin_μB": 1, "structure_in_HSE06": "One Mg lies 0.39 Å from a 4-fold site of Ge, with 4 O at 1.86 to 1.97 Å.", "relaxation_energy_eV": {"HSE06": 0.88, "DD-r²SCAN": 1.32, "HISS": 1.3, "r²SCAN": 0.63}, "phonon_energy_meV": {"HSE06": 22, "DD-r²SCAN": 28, "HISS": 28, "r²SCAN": 20}, "Huang_Rhys_factor": {"HSE06": 30.0, "DD-r²SCAN": 40.0, "HISS": 39.0, "r²SCAN": 20.0}}, {"charge": -2, "net_spin_μB": 0, "structure_in_HSE06": "One Mg lies on a 4-fold site of Ge, with 4 O at 1.91 to 1.92 Å.", "relaxation_energy_eV": {"HSE06": 1.18, "DD-r²SCAN": 1.51, "HISS": 1.52, "r²SCAN": 0.95}, "phonon_energy_meV": {"HSE06": 23, "DD-r²SCAN": 34, "HISS": 34, "r²SCAN": 24}, "Huang_Rhys_factor": {"HSE06": 41.0, "DD-r²SCAN": 39.0, "HISS": 39.0, "r²SCAN": 31.0}}], "electron_capture": {"reaction": "Mg_Ge(-1) + e⁻ → Mg_Ge(-2)", "centre": "repulsive", "energy_released_eV": {"HSE06": 2.72, "DD-r²SCAN": 3.61, "HISS": 3.33, "r²SCAN": 2.09}, "Marcus's_barrier_eV": {"HSE06": 0.7, "DD-r²SCAN": 0.85, "HISS": 0.66, "r²SCAN": 0.53}, "emitted_light_eV": {"HSE06": 1.55, "DD-r²SCAN": 2.1, "HISS": 1.82, "r²SCAN": 1.13}, "its_width_at_0_K_eV": {"HSE06": 0.53, "DD-r²SCAN": 0.59, "HISS": 0.59, "r²SCAN": 0.5}, "absorbed_light_that_frees_the_carrier_eV": {"HSE06": 3.61, "DD-r²SCAN": 4.93, "HISS": 4.63, "r²SCAN": 2.72}, "doubts_on_the_cross_section": "The coupling along the line is very weak, as it is where symmetry forbids it, so other vibrations, or a band just past the edge, may carry the capture.", "direct_multiphonon_cross_section_at_300_K_cm²": {"HSE06": "under 1e-24", "DD-r²SCAN": "under 1e-24", "HISS": "under 1e-24", "r²SCAN": "under 1e-24"}, "in_HSE06": {"coupling_eV_per_u½Å": 0.0003, "coupling_taken_at": "Mg_Ge(-2)", "Sommerfeld_factor_at_300_K": 0.00055}}, "hole_capture": {"reaction": "Mg_Ge(-2) + h⁺ → Mg_Ge(-1)", "centre": "attractive", "energy_released_eV": {"HSE06": 2.86, "DD-r²SCAN": 4.21, "HISS": 3.58, "r²SCAN": 2.13}, "barrier_rests_on_an_extended_curve_in": "DD-r²SCAN, HISS and r²SCAN", "barrier_on_the_curves_eV": {"HSE06": "not found, as the level stops moving", "DD-r²SCAN": "1.8 to over 2.5, by where the extension begins", "HISS": "1.1 to 2.2, by where the extension begins"}, "Marcus's_barrier_eV": {"HSE06": 0.81, "DD-r²SCAN": 1.39, "HISS": 0.84, "r²SCAN": 0.57}, "emitted_light_eV": {"HSE06": 1.98, "DD-r²SCAN": 2.89, "HISS": 2.28, "r²SCAN": 1.5}, "its_width_at_0_K_eV": {"HSE06": 0.41, "r²SCAN": 0.41}, "absorbed_light_that_frees_the_carrier_eV": {"HSE06": 4.04, "DD-r²SCAN": 5.72, "HISS": 5.1, "r²SCAN": 3.08}, "doubts_on_the_cross_section": "An attractive centre often captures much faster through its hydrogen-like states.", "direct_multiphonon_cross_section_at_300_K_cm²": {"r²SCAN": 4.7e-20}, "in_HSE06": {"coupling_eV_per_u½Å": 0.018, "coupling_taken_at": "Mg_Ge(-1)", "Sommerfeld_factor_at_300_K": 110.0}}, "agreement_between_methods": {"the_level_lies": {"in the gap's upper half": "HSE06, DD-r²SCAN, HISS and r²SCAN"}, "the_electron's_capture_is": {"inverted": "HSE06, DD-r²SCAN, HISS and r²SCAN"}, "the_hole's_capture_is": {"inverted": "HSE06, DD-r²SCAN, HISS and r²SCAN"}, "range_of_λ_among_the_hybrids_as_percent_of_its_mean": 30}, "atoms_in_HSE06": {"orbital_that_takes_the_carrier": "By Löwdin's projections at x = 0.5 and one k-point, which can make like atoms differ, it has 43% on O4 (mostly p) and 42% on O3 (mostly p), and 1% on the half of the atoms that is furthest from the defect.", "bonds_and_near_distances_that_change_most_Å_from_-1_to_-2": ["O3–O4 2.62 → 3.11", "O4–Ge2 1.738 → 1.669", "Ge1–O3 1.736 → 1.669", "O2–Mg1 1.865 → 1.912", "O1–Mg1 1.864 → 1.910", "O4–Mg1 1.967 → 1.924", "O3–Mg1 1.964 → 1.925"], "columns": "atom | place at x = 0, in Å from the defect's middle | move to x = 1, in Å | moments at x = 0 and 1, in μB | Bader charges likewise", "nearest_atoms": ["Mg1 | 0.00 0.00 0.00 | 0.24 0.00 -0.01 | 0.00 0.00 | 1.75 1.75", "O1 | -0.91 1.53 -0.56 | 0.05 -0.05 0.06 | 0.00 0.00 | -1.39 -1.37", "O2 | -0.92 -1.53 0.54 | 0.06 0.05 -0.07 | 0.00 0.00 | -1.39 -1.37", "Ge1 | 2.04 1.85 1.82 | -0.06 -0.04 0.10 | 0.01 0.00 | 2.57 2.54", "Ge2 | 2.04 -1.86 -1.82 | -0.06 0.04 -0.10 | 0.01 0.00 | 2.57 2.54"]}, "curves_in_HSE06": {"columns": "x | Q in u½Å | the cell's energy in eV above its own minimum, of Mg_Ge(-1) | of Mg_Ge(-2). Brackets mark a point that the curve leaves out, as one charge's electrons are changing their state there or before it, and a dash one that wasn't obtained.", "points": ["-1.67 | -6.07 | 2.637 | (6.722)", "-1.27 | -4.62 | 1.428 | 4.890", "-0.86 | -3.14 | 0.620 | 3.220", "-0.44 | -1.62 | 0.155 | 1.884", "0.00 | 0.00 | 0.000 | 0.883", "0.25 | 0.91 | 0.046 | 0.491", "0.50 | 1.82 | 0.176 | 0.216", "0.75 | 2.73 | 0.372 | 0.054", "1.00 | 3.64 | 0.587 | 0.000", "1.40 | 5.11 | 0.948 | 0.138", "1.84 | 6.70 | (1.492) | 0.600", "2.28 | 8.32 | – | 1.400", "2.75 | 10.01 | – | 2.596"]}, "host_crystal": {"primitive_cell_Å": ["4.9873 0.0000 0.0000", "-2.4936 4.3191 0.0000", "0.0000 0.0000 5.6746"], "supercell_matrix": [[0, 1, -2], [2, -1, 0], [-3, -2, 0]], "nearest_image_Å": 12.4, "means_over_directions_in_r²SCAN": {"optical_permittivity": 2.95, "static_permittivity": 5.92, "mean_longitudinal_optical_phonon_meV": 88}, "masses_of_one_band_and_valley_in_HSE06": {"electron": {"density_of_states": 0.41, "harmonic_mean": 0.41}, "hole": {"density_of_states": 10.0, "harmonic_mean": 4.3}}}, "notes_on_the_results": {"notes_with_values_in_HSE06_unless_they_name_another_method": ["In HSE06 the level stops moving along the line before it reaches the valence band. An excited state, which an extended curve may follow, or other motions could still take it there, so this doesn't show that holes are captured slowly.", "In HSE06 the carrier moves to other atoms on the way to the valence band, and the curves follow it. Its first orbital might still reach the band.", "In DD-r²SCAN and HISS the range of the hole's barrier includes an extension from a point at which two orbitals seem to mix, which tends to be too high.", "In DD-r²SCAN and HISS the carrier changes its orbital on the defect between the minima. The curves keep to one orbital, so barriers beyond that change are less sure."]}, "run_times": ["HSE06 relaxation and search for lower electronic states in our DFT code, 3 runs (126 atoms): 18 to 23 s each on one H100.", "HSE06 in our DFT code: both charges' relaxations, the points of both curves, and the searches for lower electronic states (126 atoms): 156 s on one H100.", "HSE06 relaxation of the perfect supercell, and band edges in the primitive cell, in our DFT code (126 atoms): 12 s on one H100.", "HSE06 electron–phonon couplings with the band edges in our DFT code (126 atoms): 102 s on one H100.", "DD-r²SCAN in our DFT code: both charges' relaxations, the points of both curves, and the searches for lower electronic states (126 atoms): 238 s on one H100.", "DD-r²SCAN relaxation of the perfect supercell, and band edges in the primitive cell, in our DFT code (126 atoms): 15 s on one H100.", "HISS in our DFT code: both charges' relaxations, the points of both curves, and the searches for lower electronic states (126 atoms): 288 s on one H100.", "HISS relaxation of the perfect supercell, and band edges in the primitive cell, in our DFT code (126 atoms): 29 s on one H100.", "r²SCAN in our DFT code: both charges' relaxations, the points of both curves, and the searches for lower electronic states (126 atoms): 596 s on 32 vCPUs (AMD EPYC 9755).", "r²SCAN relaxation of the perfect supercell, and band edges in the primitive cell, in our DFT code (126 atoms): 13 s on 32 vCPUs (AMD EPYC)."]}